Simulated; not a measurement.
{"formula": "Fe2AuAl", "space_group": "I4/mmm", "property": "band gap", "method": {"name": "HSE06, without phonons or spin–orbit coupling", "program": "dft", "known_error": "In our tests HSE06 closed several narrow gaps, of up to 0.3 eV, and an optical one of 0.75 eV. A zero can also be false where the real crystal has a lower symmetry."}, "notes": ["The remaining notes are on the crystal's structure and ground state.", "r²SCAN puts the magnetic metals Cr, Fe and Co too low in energy beside many of their compounds, so one that has been made can seem unstable, most of all where that element is among its competing phases.", "r²SCAN can give a metal moments that are too large, or that the real one lacks, and can choose the wrong order."], "values": {"band_gap_eV": 0.0}, "structure": {"cell": {"a": 3.666, "c": 8.233}, "sites": [["Fe", "4d", 0, 0.5, 0.25], ["Au", "2a", 0, 0, 0], ["Al", "2b", 0, 0, 0.5]], "relaxed_in": "r²SCAN", "starting_structure": "a calculated one from the Alexandria database"}, "ground_state": {"method": "r²SCAN", "program": "dft", "energy_above_hull_meV_per_atom": 54, "band_gap_eV": 0.0, "band_gap_with_spin_orbit_eV": 0.0, "magnetic_order": "ferromagnetic"}, "notes_on_the_results": {"notes": ["Neither spin has a gap at the Fermi level in HSE06."]}, "run_times": {"this_property": ["HSE06 single point with band energies (4 atoms, 256 k-points, bands at 9 k-points, spin-polarised): 12 s on 16 vCPUs (AMD EPYC).", "HSE06 single point (4 atoms, 256 k-points, spin-polarised): 18 s on 16 vCPUs (AMD EPYC).", "Together these used 8.0 vCPU-minutes."]}}